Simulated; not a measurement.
{"formula": "LaIr2Ga5", "space_group": "Immm", "property": "plasma frequency and Fermi velocity", "method": {"name": "r²SCAN", "program": "The DFT code and BoltzTraP2 26.3.1", "known_error": "In our tests on 28 metals, its plasma frequencies missed the measured ones by 13% in the median and were mostly too high, most of all in the magnets Fe and FeSn, at 1.7 and 2.6 times the measured."}, "notes": ["BoltzTraP2 interpolated the bands from 244 irreducible k-points. The sums over the Fermi surface are at 300 K, without spin–orbit coupling. The plasma frequency is Drude's, unscreened. All electrons are taken to have one mean free path λ, which isn't calculated. Correlations that make electrons heavier are left out."], "structure": {"cell": {"a": 4.1, "b": 7.146, "c": 10.095}, "sites": [["La", "2a", 0, 0, 0], ["Ir", "4j", 0.5, 0, 0.2653], ["Ga", "2d", 0.5, 0, 0.5], ["Ga", "8l", 0, 0.194, 0.3478]], "relaxed_in": "r²SCAN", "starting_structure": "a calculated one from the Alexandria database"}, "values": {"plasma_frequency_eV": 4.63, "rms_fermi_velocity_1e5_m_per_s": 6.26, "resistivity_times_mean_free_path_1e-16_ohm_m2": 15.1, "lowest_plasma_frequency_eV": 3.86, "highest_plasma_frequency_eV": 5.24, "resistivity_times_mean_free_path_along_best_axis_1e-16_ohm_m2": 12.1, "resistivity_times_mean_free_path_along_worst_axis_1e-16_ohm_m2": 19.9}, "ground_state": {"method": "r²SCAN", "program": "dft", "energy_above_hull_meV_per_atom": 54, "magnetic_order": "none"}, "notes_on_the_results": {"notes": ["The plasma frequency is 5.24 eV along a, 4.70 along c and 3.86 along b, with a root mean square of 4.63. On their own k-mesh, these sums have 0.39 states per eV and atom at the Fermi level.", "The resistivity times λ is 12.1 × 10⁻¹⁶ Ω m² along a, 15.2 along c and 19.9 along b, with a harmonic mean of 15.1."]}, "run_times": {"this_property": ["r²SCAN single point with band energies (8 atoms, 288 k-points, bands at 98 k-points): 15 s on 4 vCPUs (AMD EPYC).", "r²SCAN single point with band energies, 2 runs (8 atoms, 288 k-points): 10 s (bands at 244 k-points) and 12 s (bands at 320 k-points) on 16 vCPUs (AMD EPYC).", "BoltzTraP2, band interpolation and Boltzmann transport, 2 runs (8 atoms, 5 bands): 6 s (98 irreducible k-points) and 6 s (244 irreducible k-points) on 4 vCPUs (AMD EPYC).", "Together these used 7.7 vCPU-minutes."]}}